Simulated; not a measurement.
{"formula": "Ru2AgZn9", "space_group": "P4/mmm", "property": "orbital make-up of the electronic states", "method": {"name": "r²SCAN, with Löwdin's projections of the states", "program": "our DFT code", "known_error": "In our tests on 61 crystals, our DFT code and VASP agreed within 0.05 eV on a centre and 1 point on a share nine times in ten, but another choice of orbitals often changes a share by 10 to 60% of itself, and typically moves a centre by 0.1 eV, or by 0.3 for an early metal's d and 0.7 for a metal's p."}, "notes": ["Our DFT code projects the states on free atoms' orbitals, made orthogonal by Löwdin's method, and our own script averages over energy, so counts and shares are approximate.", "A shell's centre is the mean energy of the middle 80% of its filled states, over all its element's atoms, and its marks are the means around their 10% and 90% points. Its count includes its share of the bonds, so a formally empty shell has one too.", "In our tests against measurement (in arXiv:1505.05245 and arXiv:2007.11150), r²SCAN put the d states of Zn and Cd 1.6 to 3.2 eV too high.", "Energies are from the Fermi level, and states are counted down to −12 eV, or −17 for Zn 3d. A shell may have gaps between its marks, so its centre is a mean and needn't be a level. Weight in a distant band can pull a mark far out, and the centre too.", "Densities of states are of both spins, and are converged to about 5%, except beside narrow peaks and in dips. Those at the Fermi level are averaged over about 0.1 eV, so beside a steep edge they take in its tail."], "caution": "Some of these results are doubtful; see the notes after them.", "values": {"filled_shells": {"Ru 4d": {"electrons_per_atom": 8.1, "centre_eV": -2.11, "lower_mark_eV": -5.0, "upper_mark_eV": -0.5}, "Ag 4d": {"electrons_per_atom": 9.9, "centre_eV": -5.63, "lower_mark_eV": -7.3, "upper_mark_eV": -4.7}, "Zn 3d": {"electrons_per_atom": 10.0, "centre_eV": -7.73, "lower_mark_eV": -8.3, "upper_mark_eV": -7.1}}, "states_at_the_fermi_level_per_eV_per_atom": 0.32, "mean_states_per_eV_per_atom_in_ranges_from_the_fermi_level": {"−1.5 to 0 eV": 0.45, "−0.3 to 0 eV": 0.43, "0 to 0.3 eV": 0.29, "0 to 1.5 eV": 0.31}, "shares_at_the_fermi_level_percent": {"Ru 4d": 51, "Zn 3d": 2, "Ag 4d": 1, "the rest": 46}, "states_at_the_fermi_level_per_eV_per_atom_of_its_element": {"Ru 4d": 0.99, "Ag 4d": 0.03, "Zn 3d": 0.008}}, "structure": {"cell": {"a": 3.785, "c": 11.627}, "sites": [["Ru", "2g", 0, 0, 0.3458], ["Ag", "1a", 0, 0, 0], ["Zn", "1c", 0.5, 0.5, 0], ["Zn", "2e", 0, 0.5, 0.5], ["Zn", "2h", 0.5, 0.5, 0.3344], ["Zn", "4i", 0, 0.5, 0.178]], "relaxed_in": "r²SCAN", "starting_structure": "a calculated one from the Alexandria database"}, "ground_state": {"method": "r²SCAN", "program": "our DFT code", "energy_above_hull_meV_per_atom": 41, "magnetic_order": "none"}, "notes_on_the_results": {"notes": ["Within 1.5 eV of the Fermi level the density of states, per eV and atom and averaged over about 0.1 eV, is highest (0.67) at −1.05 eV. It stays above half of that from −1.23 to −0.03 eV. Within 1.5 eV of the Fermi level it is lowest (0.26) at +0.80 eV.", "The rest of the states lies in shells that aren't named, such as most elements' outer s, or in no orbital, as between the atoms. At the Fermi level it is so large that the named shells are a poor description. Most metals' empty p shells aren't projected on, so their neighbours' counts and shares take in part of that weight."]}, "run_times": {"this_property": ["Our DFT code, r²SCAN single point with density of states (12 atoms, 243 k-points, 1,734-point k-mesh for the density of states): 23 s on 16 vCPUs (AMD EPYC)."]}}